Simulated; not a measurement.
{"material": "amorphous SiO₂/largely crystalline HfO₂ with an oxide layer of 75% Tb and 25% Ca", "family": "dipole layers between amorphous silica and largely crystalline hafnia", "design": {"dopant": "Tb", "codopant": "Ca", "share": 25}, "added_cations_1e14_per_cm2": {"Ca": 1.81, "Tb": 5.44}, "method": "Learned potentials made this structure. NEP89 quenched the two films, and PET-MAD relaxed them, and then, with every mass set to 25 u, melted the middle of the stack at 5000 K, held it at 3200 K for 4.5 ps, cooled it to 1400 K in 9 ps and then to 100 K, and relaxed it. r²SCAN in our DFT code at 500 eV (PAW, Γ point, dipole correction) then relaxed it for up to 12 steps, towards 0.12 eV/Å. Atoms tagged 0 stayed where the potentials put them, and those tagged 2 moved as one body. The undoped stacks' and crystalline oxides' values were calculated beforehand in our DFT code, with the same PAW files. A threshold shift is the vacuum step of a blank, which is the same stack with a layer of HfO₂, less this stack's. The learned potential is poor for open 4f shells, so it melted Y in place of Tb, and only the DFT relaxation tells the two apart. There Tb is trivalent, with its 4f electrons held in the core, so their levels are left out of the gap.", "check_against_measurements": "This method missed its check: for six elements, differences between mean shifts were 0.32 V off, where 0.25 was allowed and predicting no change gives 0.44. That supports a large change's direction, and not its size. The other quantities are unchecked. No measured shift was compared for Ca. No measured shift was compared for Tb.", "limits": "There is no silicon channel, gate metal or fixed charge, and the layer was put at the interface by hand. The potentials have no explicit long-range electrostatics. PET-MAD's energies favour large dipoles more than r²SCAN's do, so it probably exaggerates differences between layers. The slab's free faces can set its gap. The melt's height is fixed by an assumed volume for each oxide, which the added thickness mostly repeats.", "note": "This is one small glass. Its step scatters from glass to glass by 0.6 to 1.2 V, depending on the layer, so only the mean of many is a prediction. A state's shares are as our DFT code divides it among the atoms, and another division would give other shares.", "caution": "Some of these results are doubtful; see the notes after them.", "zero_of_the_shifts": "The blank only adds HfO₂ to HfO₂, which should shift nothing, yet its vacuum step lies 0.26 ± 0.05 V from that of the stack with no layer, for an unknown cause. So the zero of these shifts is unsure by about that much, and those from the blank were mostly more negative than the measured ones.", "threshold_shift_of_all_cells_V": {"mean": -0.544, "standard_error": 0.074, "cells": 127, "mean_from_the_stack_with_no_layer": -0.282}, "r2SCAN": {"vacuum_step_hafnia_less_silica_eV": -1.985, "slab_gap_eV": 3.56, "highest_filled_state_shares": {"O": 0.94, "Si": 0.04, "Hf": 0.0, "Tb": 0.01, "Ca": 0.01}, "lowest_empty_state_shares": {"O": 0.44, "Si": 0.01, "Hf": 0.55, "Tb": 0.0, "Ca": 0.0}, "threshold_shift_V": 1.034, "largest_force_left_eV_per_angstrom": 0.06, "dopants": {"Ca": {"effective_coordination_number": 4.48, "oxygen_bond_angstrom": 2.336, "share_of_its_oxygens_on_Si": 0.7, "share_of_its_oxygens_on_Hf": 0.3}, "Tb": {"effective_coordination_number": 5.29, "oxygen_bond_angstrom": 2.287, "share_of_its_oxygens_on_Si": 0.75, "share_of_its_oxygens_on_Hf": 0.29}}, "Si_O_Si_bridges": 37, "oxygens_on_one_Si": 22, "O_O_bonds": 0}, "structure_from_the_learned_potentials": {"cell_angstrom": [10.5, 10.5, 29.0], "elements": "O O O O Si O O Si O O O Si O O Si O O Si O O O O O O O O O O Si O Si O Si O O Si O Si O O O O Si O Si O O Si O O Si Si Si O O Si O O O O O Si Si O Si Si O Si Si Si O O O O O O O O O O Hf Hf Hf Hf Hf O Hf O O Hf Hf O O O O O O O O Hf O O O Hf Hf O Hf O O Hf Hf O Hf O O Hf O O O O O O Hf O O Hf Hf Hf O O Hf Hf Hf O Hf O O O O O O O O O O Tb Tb O O O Tb Tb Ca O Tb O O Ca O Tb O O O", "tags": "0100001010110000100011001011011001110111011010101010100011111110001101102121212122212111221212222211221212211112222121111221121121112222111112211111111111111111111", "positions_angstrom": [[1.927, 1.31, 7.698], [8.425, 4.848, 11.305], [3.949, 4.829, 5.926], [0.362, 1.265, 5.577], [1.901, 1.433, 6.065], [4.692, 8.739, 5.442], [6.811, 7.003, 11.87], [2.369, 4.428, 6.056], [1.573, 1.874, 12.74], [0.579, 6.617, 7.5], [10.431, 6.366, 12.08], [3.321, 4.994, 12.357], [9.398, 4.539, 7.277], [5.057, 4.369, 8.127], [8.849, 8.543, 6.122], [2.846, 0.21, 5.55], [2.049, 1.181, 15.708], [0.757, 1.27, 8.814], [10.086, 7.746, 5.401], [2.122, 8.178, 5.921], [4.648, 7.507, 14.709], [8.019, 6.671, 9.483], [7.41, 8.107, 5.489], [7.438, 3.297, 8.503], [5.394, 2.598, 10.038], [5.612, 6.641, 6.736], [4.849, 7.947, 9.64], [2.291, 8.118, 10.118], [5.364, 5.053, 6.696], [0.137, 3.787, 11.99], [0.717, 1.172, 16.608], [6.166, 9.104, 7.56], [8.04, 3.655, 7.026], [2.648, 3.908, 11.354], [0.042, 5.084, 9.624], [8.7, 8.169, 9.312], [9.86, 1.13, 8.009], [10.337, 7.493, 16.809], [3.415, 1.096, 11.033], [0.923, 2.387, 9.971], [2.357, 2.89, 5.503], [7.804, 9.238, 10.078], [7.372, 6.009, 10.794], [6.804, 4.389, 6.215], [1.395, 2.853, 11.486], [1.598, 4.3, 7.512], [4.157, 8.902, 11.92], [5.981, 8.136, 6.253], [5.952, 1.058, 11.917], [1.528, 5.65, 5.302], [4.934, 1.149, 10.642], [9.491, 1.085, 6.422], [6.058, 3.782, 9.199], [8.904, 10.156, 5.97], [3.611, 9.394, 7.748], [0.962, 7.053, 5.983], [4.662, 4.344, 13.058], [0.952, 10.376, 9.638], [10.176, 8.165, 9.986], [1.116, 9.248, 12.102], [6.209, 4.883, 10.388], [5.329, 8.928, 14.801], [3.701, 7.788, 10.831], [8.875, 8.168, 7.696], [4.966, 9.235, 8.639], [0.256, 5.11, 8.015], [3.679, 6.305, 11.455], [10.065, 5.103, 11.214], [3.306, 9.262, 6.149], [0.959, 8.996, 10.478], [5.317, 0.004, 9.562], [8.444, 2.309, 6.202], [2.548, 6.44, 23.636], [2.518, 0.03, 20.039], [2.544, 1.19, 23.639], [9.637, 8.669, 16.01], [6.046, 8.88, 23.695], [6.548, 1.346, 15.637], [4.293, 1.23, 21.685], [4.223, 10.169, 14.586], [9.546, 5.069, 22.165], [4.296, 2.483, 23.269], [0.797, 7.732, 23.267], [9.522, 3.966, 18.164], [7.795, 7.733, 23.266], [0.999, 0.079, 17.871], [0.869, 6.525, 19.498], [9.568, 0.116, 20.064], [7.795, 1.233, 21.684], [0.796, 2.482, 23.268], [0.7, 1.335, 19.579], [2.546, 8.88, 23.698], [9.752, 1.091, 15.934], [0.797, 3.954, 21.879], [0.792, 1.231, 21.683], [2.546, 3.631, 23.696], [9.544, 6.437, 23.637], [7.793, 6.482, 21.682], [2.474, 2.552, 19.636], [2.519, 9.212, 18.469], [6.044, 6.439, 23.637], [9.546, 3.628, 23.69], [2.58, 5.326, 19.945], [2.548, 10.319, 22.17], [7.661, 3.007, 15.662], [6.046, 1.19, 23.639], [6.046, 5.069, 22.166], [0.819, 5.035, 18.143], [9.48, 7.171, 18.262], [7.875, 6.496, 19.528], [4.261, 1.486, 19.589], [7.795, 9.205, 21.879], [6.046, 10.319, 22.169], [9.546, 8.877, 23.69], [6.046, 3.631, 23.694], [7.85, 1.281, 19.491], [4.294, 6.48, 21.68], [4.172, 8.097, 18.126], [6.336, 7.77, 19.377], [6.045, 2.531, 19.738], [6.036, 5.334, 20.005], [4.296, 3.953, 21.88], [4.295, 7.731, 23.267], [1.231, 7.799, 17.703], [4.324, 2.704, 17.872], [7.796, 2.483, 23.267], [5.868, 9.377, 18.291], [6.024, 3.98, 18.285], [4.296, 9.203, 21.88], [9.601, 5.395, 20.068], [2.61, 3.989, 18.12], [4.291, 6.646, 19.553], [9.547, 10.318, 22.167], [0.8, 9.205, 21.88], [2.546, 5.068, 22.167], [7.795, 3.955, 21.878], [5.924, 0.041, 20.017], [0.727, 2.504, 17.672], [7.767, 5.141, 18.129], [6.079, 4.085, 16.206], [7.77, 3.316, 13.78], [9.546, 1.186, 23.64], [0.795, 6.48, 21.682], [2.449, 7.823, 19.923], [7.628, 10.369, 18.036], [8.035, 10.116, 15.774], [0.836, 4.386, 14.935], [4.304, 5.274, 18.06], [0.311, 6.411, 15.668], [2.344, 5.446, 13.605], [6.421, 3.316, 12.252], [6.455, 9.138, 11.748], [0.942, 7.429, 13.538], [7.783, 2.66, 17.884], [4.32, 1.362, 16.004], [6.714, 9.266, 13.96], [9.569, 2.594, 19.67], [4.377, 5.421, 15.206], [6.006, 9.149, 16.321], [2.755, 0.083, 12.784], [2.6, 4.085, 16.121], [9.466, 3.941, 16.151], [4.15, 0.135, 17.964]]}, "structure_after_r2SCAN": {"cell_angstrom": [10.5, 10.5, 29.0], "elements": "O O O O Si O O Si O O O Si O O Si O O Si O O O O O O O O O O Si O Si O Si O O Si O Si O O O O Si O Si O O Si O O Si Si Si O O Si O O O O O Si Si O Si Si O Si Si Si O O O O O O O O O O Hf Hf Hf Hf Hf O Hf O O Hf Hf O O O O O O O O Hf O O O Hf Hf O Hf O O Hf Hf O Hf O O Hf O O O O O O Hf O O Hf Hf Hf O O Hf Hf Hf O Hf O O O O O O O O O O Tb Tb O O O Tb Tb Ca O Tb O O Ca O Tb O O O", "tags": "0100001010110000100011001011011001110111011010101010100011111110001101102121212122212111221212222211221212211112222121111221121121112222111112211111111111111111111", "positions_angstrom": [[1.927, 1.31, 7.698], [8.502, 4.817, 11.343], [3.949, 4.829, 5.926], [0.362, 1.265, 5.577], [1.901, 1.433, 6.065], [4.692, 8.739, 5.442], [6.82, 6.966, 11.79], [2.369, 4.428, 6.056], [1.682, 2.048, 12.832], [0.579, 6.617, 7.5], [10.487, 6.418, 11.992], [3.513, 4.903, 12.209], [9.398, 4.539, 7.277], [5.057, 4.369, 8.127], [8.849, 8.543, 6.122], [2.846, 0.21, 5.55], [2.189, 0.628, 15.173], [0.757, 1.27, 8.814], [10.086, 7.746, 5.401], [2.122, 8.178, 5.921], [4.78, 7.138, 14.433], [8.101, 6.62, 9.471], [7.41, 8.107, 5.489], [7.438, 3.297, 8.503], [5.384, 2.547, 10.003], [5.612, 6.641, 6.736], [4.87, 7.949, 9.638], [2.268, 8.064, 10.091], [5.364, 5.053, 6.696], [0.328, 3.853, 11.988], [0.945, 0.668, 16.192], [6.166, 9.104, 7.56], [8.04, 3.655, 7.026], [2.81, 3.854, 11.177], [0.071, 5.048, 9.616], [8.722, 8.145, 9.296], [9.86, 1.13, 8.009], [10.628, 6.986, 16.443], [3.278, 1.112, 11.039], [0.912, 2.372, 9.985], [2.357, 2.89, 5.503], [7.796, 9.231, 9.988], [7.436, 5.958, 10.772], [6.804, 4.389, 6.215], [1.544, 2.854, 11.418], [1.598, 4.3, 7.512], [4.074, 8.858, 11.898], [5.981, 8.136, 6.253], [5.786, 1.031, 11.952], [1.528, 5.65, 5.302], [4.803, 1.154, 10.654], [9.491, 1.085, 6.422], [6.046, 3.748, 9.179], [8.904, 10.156, 5.97], [3.611, 9.394, 7.748], [0.962, 7.053, 5.983], [4.86, 4.221, 12.864], [0.964, 10.371, 9.635], [10.18, 8.178, 9.979], [1.127, 9.239, 12.096], [6.295, 4.817, 10.362], [5.524, 8.52, 14.58], [3.683, 7.749, 10.789], [8.875, 8.168, 7.696], [4.966, 9.235, 8.639], [0.256, 5.11, 8.015], [3.771, 6.245, 11.339], [10.138, 5.115, 11.199], [3.306, 9.262, 6.149], [0.968, 8.987, 10.472], [5.243, -0.01, 9.608], [8.444, 2.309, 6.202], [2.847, 5.93, 23.235], [2.816, -0.487, 19.636], [2.843, 0.681, 23.238], [10.114, 8.205, 15.544], [6.344, 8.37, 23.294], [6.839, 0.776, 15.397], [4.592, 0.72, 21.284], [4.461, 9.795, 14.524], [9.845, 4.559, 21.764], [4.595, 1.973, 22.868], [1.096, 7.222, 22.865], [9.822, 3.486, 17.766], [8.094, 7.223, 22.865], [1.294, -0.424, 17.436], [1.186, 6.024, 19.111], [9.877, -0.41, 19.665], [8.094, 0.723, 21.283], [1.095, 1.972, 22.866], [0.999, 0.819, 19.169], [2.845, 8.37, 23.297], [9.94, 0.633, 15.594], [1.096, 3.444, 21.477], [1.091, 0.721, 21.282], [2.845, 3.122, 23.295], [9.844, 5.927, 23.236], [8.092, 5.972, 21.281], [2.746, 2.035, 19.244], [2.824, 8.717, 18.056], [6.343, 5.929, 23.235], [9.845, 3.118, 23.289], [2.888, 4.821, 19.554], [2.847, 9.809, 21.769], [8.002, 2.399, 15.322], [6.344, 0.68, 23.238], [6.345, 4.559, 21.764], [1.126, 4.528, 17.767], [9.732, 6.734, 17.866], [8.165, 6.016, 19.118], [4.564, 0.968, 19.212], [8.094, 8.696, 21.478], [6.345, 9.809, 21.768], [9.845, 8.367, 23.289], [6.345, 3.121, 23.292], [8.156, 0.773, 19.102], [4.593, 5.97, 21.278], [4.462, 7.609, 17.739], [6.601, 7.265, 19.016], [6.36, 2.024, 19.375], [6.328, 4.819, 19.601], [4.594, 3.443, 21.478], [4.594, 7.221, 22.866], [1.524, 7.282, 17.339], [4.63, 2.241, 17.594], [8.095, 1.973, 22.866], [6.153, 8.885, 17.922], [6.344, 3.467, 17.914], [4.595, 8.694, 21.479], [9.888, 4.91, 19.656], [2.892, 3.464, 17.731], [4.596, 6.149, 19.143], [9.846, 9.808, 21.766], [1.099, 8.695, 21.479], [2.845, 4.558, 21.765], [8.094, 3.445, 21.476], [6.222, -0.456, 19.649], [1.028, 1.987, 17.257], [8.053, 4.672, 17.706], [6.311, 3.428, 15.805], [8.112, 2.686, 13.447], [9.845, 0.676, 23.238], [1.094, 5.97, 21.281], [2.756, 7.324, 19.527], [7.928, 9.859, 17.674], [8.316, 9.534, 15.402], [1.108, 3.783, 14.444], [4.589, 4.805, 17.621], [0.527, 5.835, 15.387], [2.54, 5.243, 13.477], [6.622, 3.166, 12.099], [6.39, 9.095, 11.581], [1.083, 7.228, 13.548], [8.08, 2.185, 17.546], [4.666, 1.182, 15.624], [6.864, 8.958, 13.706], [9.894, 2.086, 19.268], [4.589, 5.067, 15.055], [6.393, 8.46, 16.019], [2.722, 0.009, 12.891], [2.975, 3.385, 15.73], [9.758, 3.413, 15.781], [4.473, -0.329, 17.568]]}, "notes_on_the_results": {"known_limit": "Where our DFT code holds a lanthanide's 4f shell in the core, it uses pslibrary's PAW files with an added f projector. That projector was set by agreement with VASP, so a repeat in VASP isn't wholly independent. "}, "run_times": ["melt and quench of 2 cells with the learned potential PET-MAD, 64 runs (163 atoms): 2,043 to 5,479 s each on 4 vCPUs (AMD EPYC, Intel Xeon).", "r²SCAN relaxation in our DFT code, 127 runs (163 atoms): 131 to 1,026 s each on 16 vCPUs (AMD EPYC, Intel Xeon).", "HSE06 single point in our DFT code, 4 runs (163 atoms): 568 to 912 s each on 16 vCPUs (AMD EPYC, Intel Xeon)."]}